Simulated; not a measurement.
{"series": "Capture at the (0/-1) level of interstitial C, in several hosts", "what_changes": "the host", "about": "These values are gathered from the members' own records, and the series may have further members that aren't given here. A pair of members is compared in the methods that have both. The methods disagree on it if two put it in opposite orders, each by more than any stated margin, and it's otherwise too close to tell if one is within that margin. Signs are counted likewise. A percentage is null where the mean size is within the margin. Agreement between methods doesn't show that they're right.", "quantities": [{"quantity": "the level above the valence band, in eV", "methods_and_checks": ["DFT, in supercells of 120 to 224 sites, with the screened hybrid HSE06, r²SCAN with 1/ε∞ of exact exchange (DD-r²SCAN), the middle-range hybrid HISS and plain r²SCAN. Each has its own band edges and its own curves, along the line between the two charges' minima. A small v is a vacancy. HSE06's levels passed their lab check, missing 55 measured ones, mostly in Si, Ge and GaN, by 0.13 eV on average (10% of the gap), while HISS's and r²SCAN's failed it. HSE06's differences within a host missed by 0.14 eV, nearly their own mean size, its only three in oxides were about 0.4 eV too shallow, and no gate oxide or silicon nitride was checked."], "members": [{"member": "C_i in germanium", "note": "Its own record has further notes.", "HSE06": 0.56, "r²SCAN": 0.34}, {"member": "C_i in SiGe, ordered as zinc blende (the real alloy is random)", "note": "Its own record has further notes.", "HSE06": 0.86, "DD-r²SCAN": 0.78, "HISS": 1.06, "r²SCAN": 0.6}, {"member": "C_i in silicon", "note": "Its own record has further notes.", "HSE06": 1.02, "DD-r²SCAN": 0.94, "HISS": 1.26, "r²SCAN": 0.71}, {"member": "C_i in zinc-blende GaAs", "note": "Its own record has further notes.", "HSE06": 1.02, "DD-r²SCAN": 1.06, "HISS": 1.26, "r²SCAN": 0.83}, {"member": "C_i in β-Ga₂O₃", "note": "Its own record has further notes.", "HSE06": 3.64, "DD-r²SCAN": 4.37, "HISS": 4.42, "r²SCAN": 2.67}, {"member": "C_i in diamond", "note": "Its own record has further notes.", "HSE06": 4.21, "DD-r²SCAN": 4.48, "HISS": 4.8, "r²SCAN": 3.69}, {"member": "C_i in wurtzite AlN", "note": "Its own record has further notes.", "HSE06": 3.59, "DD-r²SCAN": 4.16, "HISS": 4.1, "r²SCAN": 3.08}, {"member": "C_i in β-Si₃N₄", "note": "Its own record has further notes. In C_i(-1) the added C has taken a site of N, and the atom between the sites is the N that it ousted."}, {"member": "C_i in α-quartz SiO₂", "note": "Its own record has further notes.", "HSE06": 5.67, "DD-r²SCAN": 7.39, "HISS": 6.39, "r²SCAN": 4.73}, {"member": "C_i in α-Al₂O₃", "note": "Its own record has further notes.", "HSE06": 4.88, "DD-r²SCAN": 5.89, "HISS": 5.54, "r²SCAN": 4.03}]}, {"quantity": "the mean of the two charges' relaxation energies, in eV", "methods_and_checks": ["DFT, in supercells of 120 to 224 sites, with the screened hybrid HSE06, r²SCAN with 1/ε∞ of exact exchange (DD-r²SCAN), the middle-range hybrid HISS and plain r²SCAN. Each has its own band edges and its own curves, along the line between the two charges' minima. A small v is a vacancy. These missed their lab check: 20 in HSE06, mostly in GaN, were too large by 0.17 eV on average (53% of their mean), as an offset and not a factor, though changes within a host were good to 28%."], "members": [{"member": "C_i in germanium", "note": "Its own record has further notes."}, {"member": "C_i in SiGe, ordered as zinc blende (the real alloy is random)", "note": "Its own record has further notes.", "HSE06": 0.11, "DD-r²SCAN": 0.11, "HISS": 0.11, "r²SCAN": 0.1}, {"member": "C_i in silicon", "note": "Its own record has further notes.", "HSE06": 0.12, "DD-r²SCAN": 0.12, "HISS": 0.12, "r²SCAN": 0.1}, {"member": "C_i in zinc-blende GaAs", "note": "Its own record has further notes."}, {"member": "C_i in β-Ga₂O₃", "note": "Its own record has further notes. HSE06's, DD-r²SCAN's, HISS's and r²SCAN's rest on an extended curve."}, {"member": "C_i in diamond", "note": "Its own record has further notes.", "HSE06": 0.09, "DD-r²SCAN": 0.06, "HISS": 0.06, "r²SCAN": 0.06}, {"member": "C_i in wurtzite AlN", "note": "Its own record has further notes.", "HSE06": 1.12, "DD-r²SCAN": 1.19, "HISS": 1.22, "r²SCAN": 1.08}, {"member": "C_i in β-Si₃N₄", "note": "Its own record has further notes. In C_i(-1) the added C has taken a site of N, and the atom between the sites is the N that it ousted."}, {"member": "C_i in α-quartz SiO₂", "note": "Its own record has further notes.", "HSE06": 1.95, "DD-r²SCAN": 2.08, "HISS": 2.05, "r²SCAN": 1.88}, {"member": "C_i in α-Al₂O₃", "note": "Its own record has further notes.", "HSE06": 1.76, "DD-r²SCAN": 1.82, "HISS": 1.84, "r²SCAN": 1.69}]}, {"quantity": "the classical barrier to capturing an electron, in eV, where the level is in the gap and the curves give one under 2.5", "methods_and_checks": ["DFT, in supercells of 120 to 224 sites, with the screened hybrid HSE06, r²SCAN with 1/ε∞ of exact exchange (DD-r²SCAN), the middle-range hybrid HISS and plain r²SCAN. Each has its own band edges and its own curves, along the line between the two charges' minima. A small v is a vacancy. These missed their lab check: half of 16 in HSE06 were 0.12 to 2.3 eV where the measured activation energy is under 0.09, so a high one doesn't show that the real capture is slow."], "members": [{"member": "C_i in germanium", "note": "Its own record has further notes. HSE06's and DD-r²SCAN's rest on an extended curve."}, {"member": "C_i in SiGe, ordered as zinc blende (the real alloy is random)", "note": "Its own record has further notes. HSE06's is not found, as the level stops moving."}, {"member": "C_i in silicon", "note": "Its own record has further notes. HSE06's is not found, as the level stops moving."}, {"member": "C_i in zinc-blende GaAs", "note": "Its own record has further notes.", "HSE06": 0.02, "DD-r²SCAN": 0.03, "HISS": 0.0, "r²SCAN": 0.07}, {"member": "C_i in β-Ga₂O₃", "note": "Its own record has further notes.", "HSE06": 1.92, "DD-r²SCAN": 1.86, "HISS": 1.89, "r²SCAN": 1.92}, {"member": "C_i in diamond", "note": "Its own record has further notes. HSE06's is not found, as the level stops moving."}, {"member": "C_i in wurtzite AlN", "note": "Its own record has further notes.", "HSE06": 0.17, "r²SCAN": 0.11}, {"member": "C_i in β-Si₃N₄", "note": "Its own record has further notes. In C_i(-1) the added C has taken a site of N, and the atom between the sites is the N that it ousted. HSE06's is not found, as the level stops moving."}, {"member": "C_i in α-quartz SiO₂", "note": "Its own record has further notes.", "HSE06": 0.07, "r²SCAN": 0.02}, {"member": "C_i in α-Al₂O₃", "note": "Its own record has further notes.", "DD-r²SCAN": 1.14, "HISS": 0.84}]}, {"quantity": "the classical barrier to capturing a hole, in eV, where the level is in the gap and the curves give one under 2.5", "methods_and_checks": ["DFT, in supercells of 120 to 224 sites, with the screened hybrid HSE06, r²SCAN with 1/ε∞ of exact exchange (DD-r²SCAN), the middle-range hybrid HISS and plain r²SCAN. Each has its own band edges and its own curves, along the line between the two charges' minima. A small v is a vacancy. These missed their lab check: half of 16 in HSE06 were 0.12 to 2.3 eV where the measured activation energy is under 0.09, so a high one doesn't show that the real capture is slow."], "members": [{"member": "C_i in germanium", "note": "Its own record has further notes."}, {"member": "C_i in SiGe, ordered as zinc blende (the real alloy is random)", "note": "Its own record has further notes. HSE06's, DD-r²SCAN's and r²SCAN's rest on an extended curve."}, {"member": "C_i in silicon", "note": "Its own record has further notes. HSE06's is not found, as the level stops moving."}, {"member": "C_i in zinc-blende GaAs", "note": "Its own record has further notes. HSE06's is not found, as the level stops moving."}, {"member": "C_i in β-Ga₂O₃", "note": "Its own record has further notes."}, {"member": "C_i in diamond", "note": "Its own record has further notes. HSE06's is not found, as the level stops moving."}, {"member": "C_i in wurtzite AlN", "note": "Its own record has further notes. HSE06's is over 2.5.", "r²SCAN": 1.95}, {"member": "C_i in β-Si₃N₄", "note": "Its own record has further notes. In C_i(-1) the added C has taken a site of N, and the atom between the sites is the N that it ousted. HSE06's and r²SCAN's rest on an extended curve."}, {"member": "C_i in α-quartz SiO₂", "note": "Its own record has further notes. HSE06's is over 2.5."}, {"member": "C_i in α-Al₂O₃", "note": "Its own record has further notes. r²SCAN's rests on an extended curve.", "HSE06": 1.96, "r²SCAN": 1.12}]}]}